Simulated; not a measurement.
{"material": "amorphous Ga₁O₁.₂₉N₀.₁₄ on GaN", "family": "amorphous insulators on GaN and silicon carbide", "design": {"channel": "GaN", "host": "Ga", "guest": null, "share": 0.1, "nitrogen": 0.1}, "what": "one periodic stack of amorphous Ga₁O₁.₂₉N₀.₁₄ and GaN(0001), with two interfaces", "formula": "Ga175H18N129O78", "method": "Quenched from the melt with the learned potential PET-MAD, and partly relaxed in r²SCAN with the channel's inner planes held. The barriers use this stack's line-up, HSE06 edges for the channel, and dielectric-dependent PBE0 edges for the vibrating glass. The channel is two mirrored halves, whose backs are capped with hydrogen and face each other across a gap.", "check_against_measurements": {"summary": "Barriers for holes were compared with 18 photoemission values from three groups, mostly of simple oxides on GaN. A change of insulator within one group's values was 0.63 eV off, against 1.03 eV for predicting no change, but among the metal oxides alone it was hardly better than predicting no change. Barriers for electrons failed the same check (1.6 eV off, no better than no change), and oxynitrides, the interface's own dipole and the other properties are unchecked.", "properties": {"barrier for holes": {"bar": "missed, with an error in a change of 0.63 eV, where 0.5 was allowed and predicting no change gives 1.03", "least_change_taken_as_resolved": "0.65 eV"}}, "failed": {"barrier for electrons": "an error in a change of 1.63 eV, against a bar of 0.50 and 1.60 for predicting no change"}}, "known_limit": "Against 12 measured cases on GaN and SiC, ten of this method's conduction edges were within about 0.8 eV, as often high as low. MgO's was about 3 eV too low, and that of an oxide of Al and Ti 1.5 eV too high. So a change in the barrier for electrons between insulators was no better than predicting none.", "caveats": ["By our own rule, a cell is partly crystallised if its cations' strongest Bragg peak is over half a perfect crystal's. Glassy ones have 0.15 to 0.4 of it, and some lie between.", "The hybrid's gaps of these glasses can miss those of real films by about 2 eV either way. Silica's is 9.9 eV against a measured 8.9 (Afanas'ev and Stesmans, 2000), and MgO's barriers on GaN are 2.3 eV for holes and 0.1 for electrons, against a measured 1.2 and 2.8 (Supardan and colleagues, 2019)."], "against_photoemission": "This very pair wasn't compared. In the check's Ga₂O₃ on GaN, the insulator's conduction edge over the channel's valence edge is 0.38 eV below one group's measured value, and the barrier for holes is within 0.1 eV of one group's measured value. Nitrogen moves the valence edge, and this design may miss by another amount.", "quench_ps": 14.1, "partly_crystallised": false, "strongest_bragg_peak_of_the_cations": 0.272, "barriers_ev": {"electrons": -0.03, "holes": 1.162}, "r2scan_gap_at_one_k_point_ev": 1.97, "largest_force_left_ev_angstrom": 0.055, "structure_from_learned_potential": {"lattice_angstrom": [[9.567, 5.524, 0.0], [-9.567, 5.524, 0.0], [0.0, 0.0, 48.501]], "sites_fractional": [["Ga", 0.9985, 0.5005, 0.5784], ["Ga", 0.1672, 0.8307, 0.5759], ["Ga", 0.0002, 0.9948, 0.5786], ["Ga", 0.1642, 0.3302, 0.577], ["Ga", 0.3336, 0.6666, 0.5767], ["Ga", 0.3335, 0.1628, 0.5779], ["Ga", 0.4974, 0.4987, 0.5792], ["Ga", 0.6687, 0.8314, 0.5778], ["Ga", 0.4993, 0.0008, 0.5797], ["Ga", 0.6682, 0.3343, 0.5796], ["Ga", 0.8329, 0.665, 0.5761], ["Ga", 0.8332, 0.1659, 0.5798], ["N", 0.1663, 0.6634, 0.5645], ["N", 0.3337, 0.9983, 0.5642], ["N", 0.1663, 0.163, 0.5649], ["N", 0.3322, 0.4983, 0.565], ["N", 0.5021, 0.8346, 0.5657], ["N", 0.5001, 0.3333, 0.5665], ["N", 0.663, 0.6619, 0.5646], ["N", 0.8345, 0.9997, 0.5659], ["N", 0.6687, 0.1682, 0.5661], ["N", 0.8318, 0.4969, 0.5649], ["N", 0.0001, 0.8311, 0.564], ["N", 0.9982, 0.3334, 0.5656], ["Ga", 0.1663, 0.6658, 0.5244], ["Ga", 0.334, 0.0002, 0.5246], ["Ga", 0.1666, 0.1657, 0.5249], ["Ga", 0.3335, 0.4996, 0.5248], ["Ga", 0.5006, 0.8344, 0.5252], ["Ga", 0.5004, 0.3336, 0.5255], ["Ga", 0.6656, 0.6657, 0.5247], ["Ga", 0.8337, 0.0003, 0.5253], ["Ga", 0.6673, 0.167, 0.5257], ["Ga", 0.8329, 0.499, 0.5248], ["Ga", 0.0002, 0.8337, 0.5243], ["Ga", 0.9992, 0.3331, 0.5252], ["N", 0.0, 0.5, 0.5118], ["N", 0.1667, 0.8333, 0.5118], ["N", 0.0, 0.0, 0.5118], ["N", 0.1667, 0.3333, 0.5118], ["N", 0.3333, 0.6667, 0.5118], ["N", 0.3333, 0.1667, 0.5118], ["N", 0.5, 0.5, 0.5118], ["N", 0.6667, 0.8333, 0.5118], ["N", 0.5, 0.0, 0.5118], ["N", 0.6667, 0.3333, 0.5118], ["N", 0.8333, 0.6667, 0.5118], ["N", 0.8333, 0.1667, 0.5118], ["Ga", 0.0, 0.5, 0.4714], ["Ga", 0.1667, 0.8333, 0.4714], ["Ga", 0.0, 0.0, 0.4714], ["Ga", 0.1667, 0.3333, 0.4714], ["Ga", 0.3333, 0.6667, 0.4714], ["Ga", 0.3333, 0.1667, 0.4714], ["Ga", 0.5, 0.5, 0.4714], ["Ga", 0.6667, 0.8333, 0.4714], ["Ga", 0.5, 0.0, 0.4714], ["Ga", 0.6667, 0.3333, 0.4714], ["Ga", 0.8333, 0.6667, 0.4714], ["Ga", 0.8333, 0.1667, 0.4714], ["N", 0.1667, 0.6667, 0.4582], ["N", 0.3333, 1.0, 0.4582], ["N", 0.1667, 0.1667, 0.4582], ["N", 0.3333, 0.5, 0.4582], ["N", 0.5, 0.8333, 0.4582], ["N", 0.5, 0.3333, 0.4582], ["N", 0.6667, 0.6667, 0.4582], ["N", 0.8333, 1.0, 0.4582], ["N", 0.6667, 0.1667, 0.4582], ["N", 0.8333, 0.5, 0.4582], ["N", 0.0, 0.8333, 0.4582], ["N", 1.0, 0.3333, 0.4582], ["Ga", 0.1667, 0.6667, 0.4179], ["Ga", 0.3333, 1.0, 0.4179], ["Ga", 0.1667, 0.1667, 0.4179], ["Ga", 0.3333, 0.5, 0.4179], ["Ga", 0.5, 0.8333, 0.4179], ["Ga", 0.5, 0.3333, 0.4179], ["Ga", 0.6667, 0.6667, 0.4179], ["Ga", 0.8333, 1.0, 0.4179], ["Ga", 0.6667, 0.1667, 0.4179], ["Ga", 0.8333, 0.5, 0.4179], ["Ga", 0.0, 0.8333, 0.4179], ["Ga", 1.0, 0.3333, 0.4179], ["N", 0.0, 0.5, 0.4047], ["N", 0.1667, 0.8333, 0.4047], ["N", 0.0, 0.0, 0.4047], ["N", 0.1667, 0.3333, 0.4047], ["N", 0.3333, 0.6667, 0.4047], ["N", 0.3333, 0.1667, 0.4047], ["N", 0.5, 0.5, 0.4047], ["N", 0.6667, 0.8333, 0.4047], ["N", 0.5, 0.0, 0.4047], ["N", 0.6667, 0.3333, 0.4047], ["N", 0.8333, 0.6667, 0.4047], ["N", 0.8333, 0.1667, 0.4047], ["Ga", 0.0, 0.5, 0.3643], ["Ga", 0.1667, 0.8333, 0.3643], ["Ga", 0.0, 0.0, 0.3643], ["Ga", 0.1667, 0.3333, 0.3643], ["Ga", 0.3333, 0.6667, 0.3643], ["Ga", 0.3333, 0.1667, 0.3643], ["Ga", 0.5, 0.5, 0.3643], ["Ga", 0.6667, 0.8333, 0.3643], ["Ga", 0.5, 0.0, 0.3643], ["Ga", 0.6667, 0.3333, 0.3643], ["Ga", 0.8333, 0.6667, 0.3643], ["Ga", 0.8333, 0.1667, 0.3643], ["N", 0.1667, 0.6667, 0.3511], ["N", 0.3333, 1.0, 0.3511], ["N", 0.1667, 0.1667, 0.3511], ["N", 0.3333, 0.5, 0.3511], ["N", 0.5, 0.8333, 0.3511], ["N", 0.5, 0.3333, 0.3511], ["N", 0.6667, 0.6667, 0.3511], ["N", 0.8333, 1.0, 0.3511], ["N", 0.6667, 0.1667, 0.3511], ["N", 0.8333, 0.5, 0.3511], ["N", 0.0, 0.8333, 0.3511], ["N", 1.0, 0.3333, 0.3511], ["H", 0.3333, 1.0, 0.3301], ["H", 0.1667, 0.1667, 0.3301], ["H", 0.3333, 0.5, 0.3301], ["H", 0.5, 0.8333, 0.3301], ["H", 0.6667, 0.6667, 0.3301], ["H", 0.6667, 0.1667, 0.3301], ["H", 0.8333, 0.5, 0.3301], ["H", 0.0, 0.8333, 0.3301], ["H", 1.0, 0.3333, 0.3301], ["Ga", 0.9972, 0.5049, 0.9971], ["Ga", 0.1708, 0.8369, 0.9962], ["Ga", 0.9992, 0.0022, 0.9992], ["Ga", 0.1633, 0.3304, 0.0], ["Ga", 0.3291, 0.6632, 0.0008], ["Ga", 0.3327, 0.1675, 0.0022], ["Ga", 0.4938, 0.4978, 0.0012], ["Ga", 0.6609, 0.8286, 0.0003], ["Ga", 0.4973, 0.9984, 0.0021], ["Ga", 0.6632, 0.3298, 0.001], ["Ga", 0.8307, 0.6673, 0.001], ["Ga", 0.8264, 0.1652, 0.9976], ["N", 0.1632, 0.6674, 0.0119], ["N", 0.3316, 0.0001, 0.014], ["N", 0.1639, 0.1659, 0.0138], ["N", 0.3268, 0.4966, 0.0141], ["N", 0.496, 0.8303, 0.014], ["N", 0.4996, 0.3343, 0.0139], ["N", 0.6628, 0.6649, 0.0141], ["N", 0.8296, 0.0, 0.0123], ["N", 0.6651, 0.1648, 0.0137], ["N", 0.8313, 0.4994, 0.0131], ["N", 0.0017, 0.8353, 0.0115], ["N", 0.9948, 0.3338, 0.0105], ["Ga", 0.1657, 0.6671, 0.0525], ["Ga", 0.3324, 0.9991, 0.0537], ["Ga", 0.166, 0.1665, 0.0537], ["Ga", 0.3325, 0.4996, 0.0539], ["Ga", 0.4997, 0.8326, 0.0538], ["Ga", 0.5004, 0.3338, 0.0539], ["Ga", 0.6663, 0.6666, 0.0538], ["Ga", 0.833, 0.0004, 0.0528], ["Ga", 0.6672, 0.1665, 0.0537], ["Ga", 0.8338, 0.5001, 0.0532], ["Ga", 0.0014, 0.8342, 0.0525], ["Ga", 0.9989, 0.3337, 0.0522], ["N", 0.0, 0.5, 0.0667], ["N", 0.1667, 0.8333, 0.0667], ["N", 0.0, 0.0, 0.0667], ["N", 0.1667, 0.3333, 0.0667], ["N", 0.3333, 0.6667, 0.0667], ["N", 0.3333, 0.1667, 0.0667], ["N", 0.5, 0.5, 0.0667], ["N", 0.6667, 0.8333, 0.0667], ["N", 0.5, 0.0, 0.0667], ["N", 0.6667, 0.3333, 0.0667], ["N", 0.8333, 0.6667, 0.0667], ["N", 0.8333, 0.1667, 0.0667], ["Ga", 0.0, 0.5, 0.1071], ["Ga", 0.1667, 0.8333, 0.1071], ["Ga", 0.0, 0.0, 0.1071], ["Ga", 0.1667, 0.3333, 0.1071], ["Ga", 0.3333, 0.6667, 0.1071], ["Ga", 0.3333, 0.1667, 0.1071], ["Ga", 0.5, 0.5, 0.1071], ["Ga", 0.6667, 0.8333, 0.1071], ["Ga", 0.5, 0.0, 0.1071], ["Ga", 0.6667, 0.3333, 0.1071], ["Ga", 0.8333, 0.6667, 0.1071], ["Ga", 0.8333, 0.1667, 0.1071], ["N", 0.1667, 0.6667, 0.1203], ["N", 0.3333, 1.0, 0.1203], ["N", 0.1667, 0.1667, 0.1203], ["N", 0.3333, 0.5, 0.1203], ["N", 0.5, 0.8333, 0.1203], ["N", 0.5, 0.3333, 0.1203], ["N", 0.6667, 0.6667, 0.1203], ["N", 0.8333, 1.0, 0.1203], ["N", 0.6667, 0.1667, 0.1203], ["N", 0.8333, 0.5, 0.1203], ["N", 0.0, 0.8333, 0.1203], ["N", 1.0, 0.3333, 0.1203], ["Ga", 0.1667, 0.6667, 0.1606], ["Ga", 0.3333, 1.0, 0.1606], ["Ga", 0.1667, 0.1667, 0.1606], ["Ga", 0.3333, 0.5, 0.1606], ["Ga", 0.5, 0.8333, 0.1606], ["Ga", 0.5, 0.3333, 0.1606], ["Ga", 0.6667, 0.6667, 0.1606], ["Ga", 0.8333, 1.0, 0.1606], ["Ga", 0.6667, 0.1667, 0.1606], ["Ga", 0.8333, 0.5, 0.1606], ["Ga", 0.0, 0.8333, 0.1606], ["Ga", 1.0, 0.3333, 0.1606], ["N", 0.0, 0.5, 0.1738], ["N", 0.1667, 0.8333, 0.1738], ["N", 0.0, 0.0, 0.1738], ["N", 0.1667, 0.3333, 0.1738], ["N", 0.3333, 0.6667, 0.1738], ["N", 0.3333, 0.1667, 0.1738], ["N", 0.5, 0.5, 0.1738], ["N", 0.6667, 0.8333, 0.1738], ["N", 0.5, 0.0, 0.1738], ["N", 0.6667, 0.3333, 0.1738], ["N", 0.8333, 0.6667, 0.1738], ["N", 0.8333, 0.1667, 0.1738], ["Ga", 0.0, 0.5, 0.2142], ["Ga", 0.1667, 0.8333, 0.2142], ["Ga", 0.0, 0.0, 0.2142], ["Ga", 0.1667, 0.3333, 0.2142], ["Ga", 0.3333, 0.6667, 0.2142], ["Ga", 0.3333, 0.1667, 0.2142], ["Ga", 0.5, 0.5, 0.2142], ["Ga", 0.6667, 0.8333, 0.2142], ["Ga", 0.5, 0.0, 0.2142], ["Ga", 0.6667, 0.3333, 0.2142], ["Ga", 0.8333, 0.6667, 0.2142], ["Ga", 0.8333, 0.1667, 0.2142], ["N", 0.1667, 0.6667, 0.2274], ["N", 0.3333, 1.0, 0.2274], ["N", 0.1667, 0.1667, 0.2274], ["N", 0.3333, 0.5, 0.2274], ["N", 0.5, 0.8333, 0.2274], ["N", 0.5, 0.3333, 0.2274], ["N", 0.6667, 0.6667, 0.2274], ["N", 0.8333, 1.0, 0.2274], ["N", 0.6667, 0.1667, 0.2274], ["N", 0.8333, 0.5, 0.2274], ["N", 0.0, 0.8333, 0.2274], ["N", 1.0, 0.3333, 0.2274], ["H", 0.3333, 1.0, 0.2484], ["H", 0.1667, 0.1667, 0.2484], ["H", 0.3333, 0.5, 0.2484], ["H", 0.5, 0.8333, 0.2484], ["H", 0.6667, 0.6667, 0.2484], ["H", 0.6667, 0.1667, 0.2484], ["H", 0.8333, 0.5, 0.2484], ["H", 0.0, 0.8333, 0.2484], ["H", 1.0, 0.3333, 0.2484], ["Ga", 0.6096, 0.672, 0.8064], ["Ga", 0.8262, 0.8127, 0.8517], ["O", 0.6726, 0.5211, 0.922], ["O", 0.1389, 0.8032, 0.7689], ["Ga", 0.5059, 0.3484, 0.7903], ["Ga", 0.1599, 0.1057, 0.8008], ["O", 0.3792, 0.6047, 0.7209], ["O", 0.3667, 0.7745, 0.8101], ["O", 0.808, 0.6235, 0.6635], ["Ga", 0.3277, 0.8382, 0.8415], ["O", 0.8128, 0.9133, 0.9132], ["Ga", 0.6995, 0.4754, 0.8472], ["O", 0.439, 0.5591, 0.8234], ["O", 0.3407, 0.2652, 0.8119], ["O", 0.5196, 0.7335, 0.667], ["O", 0.669, 0.799, 0.6155], ["Ga", 0.6431, 0.6455, 0.9464], ["Ga", 0.401, 0.3898, 0.8427], ["Ga", 0.5081, 0.444, 0.9021], ["O", 0.5554, 0.1455, 0.7203], ["O", 0.097, 0.517, 0.7605], ["O", 0.6546, 0.1579, 0.662], ["O", 0.8021, 0.3979, 0.8339], ["Ga", 0.5049, 0.8692, 0.7852], ["Ga", 0.5058, 0.0151, 0.8929], ["O", 0.4676, 0.5038, 0.6186], ["Ga", 0.2829, 0.5593, 0.8354], ["Ga", 0.0261, 0.7333, 0.8695], ["O", 0.2022, 0.2013, 0.6576], ["O", 0.9791, 0.5339, 0.9595], ["O", 0.3676, 0.8383, 0.7007], ["O", 0.8323, 0.6618, 0.6138], ["O", 0.8315, 0.3847, 0.9188], ["Ga", 0.3478, 0.6656, 0.685], ["Ga", 0.8333, 0.8042, 0.6352], ["Ga", 0.8651, 0.1697, 0.8813], ["Ga", 0.6927, 0.204, 0.9353], ["O", 0.0938, 0.6752, 0.8984], ["N", 0.6319, 0.2938, 0.7789], ["Ga", 0.9383, 0.3369, 0.8361], ["O", 0.3338, 0.1688, 0.9642], ["Ga", 0.4964, 0.6832, 0.631], ["Ga", 0.5181, 0.9589, 0.7226], ["Ga", 0.5176, 0.168, 0.6345], ["Ga", 0.6159, 0.2511, 0.6884], ["O", 0.8887, 0.2958, 0.7957], ["O", 0.833, 0.8992, 0.6654], ["O", 0.1851, 0.9484, 0.6662], ["O", 0.7806, 0.8354, 0.8152], ["Ga", 0.8011, 0.6063, 0.7014], ["O", 0.9982, 0.0412, 0.9616], ["O", 0.9997, 0.533, 0.6164], ["Ga", 0.8199, 0.987, 0.9485], ["Ga", 0.6121, 0.7991, 0.898], ["O", 0.4548, 0.2137, 0.6689], ["O", 0.6342, 0.5137, 0.8102], ["O", 0.7033, 0.1071, 0.9006], ["Ga", 0.8024, 0.4029, 0.7951], ["Ga", 0.5704, 0.7165, 0.7362], ["O", 0.9882, 0.3598, 0.8735], ["O", 0.1285, 0.7499, 0.8375], ["N", 0.1927, 0.5058, 0.9159], ["Ga", 0.4878, 0.8312, 0.9492], ["O", 0.2531, 0.3962, 0.8583], ["N", 0.6538, 0.8221, 0.9604], ["O", 0.5049, 0.0196, 0.6165], ["O", 0.2251, 0.2294, 0.709], ["N", 0.5346, 0.4003, 0.8665], ["Ga", 0.2718, 0.1187, 0.6857], ["Ga", 0.2788, 0.6852, 0.899], ["O", 0.2067, 0.8603, 0.9594], ["O", 0.4649, 0.3619, 0.7516], ["O", 0.5439, 0.7146, 0.774], ["O", 0.313, 0.6868, 0.862], ["Ga", 0.2769, 0.2545, 0.7452], ["O", 0.517, 0.6218, 0.9141], ["O", 0.0203, 0.1527, 0.7967], ["Ga", 0.3229, 0.4957, 0.943], ["N", 0.9914, 0.6465, 0.7137], ["O", 0.1842, 0.3314, 0.9619], ["O", 0.2415, 0.9819, 0.7159], ["O", 0.9931, 0.8884, 0.8727], ["O", 0.157, 0.3091, 0.6147], ["Ga", 0.1478, 0.3116, 0.6845], ["O", 0.4186, 0.9961, 0.8605], ["Ga", 0.2097, 0.4944, 0.7368], ["O", 0.9754, 0.2108, 0.6659], ["O", 0.6734, 0.3191, 0.9631], ["Ga", 0.0223, 0.5019, 0.9234], ["Ga", 0.3111, 0.37, 0.6378], ["Ga", 0.8276, 0.0357, 0.8097], ["Ga", 0.8359, 0.2381, 0.6508], ["Ga", 0.1924, 0.8216, 0.6924], ["O", 0.8636, 0.1693, 0.6178], ["O", 0.8019, 0.6507, 0.9634], ["O", 0.3385, 0.1484, 0.6165], ["O", 0.6741, 0.3455, 0.6189], ["O", 0.2405, 0.1002, 0.7665], ["O", 0.4805, 0.506, 0.9635], ["N", 0.1774, 0.6624, 0.6696], ["O", 0.0881, 0.4139, 0.7068], ["Ga", 0.1729, 0.6728, 0.6313], ["Ga", 0.8289, 0.5153, 0.6361], ["O", 0.9179, 0.5962, 0.7857], ["O", 0.8464, 0.6528, 0.8532], ["O", 0.8552, 0.1348, 0.8432], ["O", 0.6935, 0.4098, 0.7107], ["O", 0.4274, 0.9314, 0.7572], ["Ga", 0.0073, 0.9916, 0.9035], ["Ga", 0.6034, 0.3048, 0.7425], ["O", 0.3316, 0.67, 0.6157], ["O", 0.3435, 0.661, 0.9624], ["N", 0.4621, 0.8374, 0.9097], ["O", 0.319, 0.3497, 0.9159], ["Ga", 0.0527, 0.7687, 0.8039], ["Ga", 0.1748, 0.9844, 0.6298], ["Ga", 0.016, 0.1424, 0.6339], ["O", 0.1981, 0.3534, 0.7597], ["O", 0.1733, 0.0478, 0.9199], ["Ga", 0.3449, 0.0252, 0.946], ["O", 0.2907, 0.471, 0.6667], ["O", 0.6678, 0.8041, 0.8636], ["O", 0.1762, 0.8285, 0.6143], ["O", 0.494, 0.1246, 0.9206], ["Ga", 0.0221, 0.6298, 0.7523], ["O", 0.8749, 0.4135, 0.6642], ["O", 0.798, 0.1414, 0.9581], ["Ga", 0.7897, 0.4904, 0.9456], ["Ga", 0.2751, 0.9613, 0.7524], ["Ga", 0.0669, 0.3461, 0.7855], ["O", 0.1176, 0.4536, 0.818], ["Ga", 0.1606, 0.3563, 0.8912], ["O", 0.0667, 0.9324, 0.8141], ["Ga", 0.6919, 0.8333, 0.6891], ["Ga", 0.2007, 0.1891, 0.9438], ["N", 0.0034, 0.9773, 0.6183], ["O", 0.0189, 0.1673, 0.8979], ["Ga", 0.019, 0.5212, 0.6891], ["N", 0.6431, 0.8951, 0.7205], ["O", 0.4945, 0.9904, 0.9638], ["O", 0.6913, 0.682, 0.7129], ["O", 0.6766, 0.0078, 0.7914]]}, "structure_after_r2scan": {"lattice_angstrom": [[9.567, 5.524, 0.0], [-9.567, 5.524, 0.0], [0.0, 0.0, 48.501]], "sites_fractional": [["Ga", 0.0002, 0.5012, 0.5785], ["Ga", 0.1684, 0.831, 0.5762], ["Ga", 0.0017, 0.9954, 0.579], ["Ga", 0.1652, 0.3302, 0.5774], ["Ga", 0.3353, 0.667, 0.577], ["Ga", 0.3348, 0.1636, 0.578], ["Ga", 0.4988, 0.499, 0.5793], ["Ga", 0.6703, 0.832, 0.5782], ["Ga", 0.5007, 0.0015, 0.58], ["Ga", 0.6701, 0.3352, 0.5798], ["Ga", 0.8336, 0.6652, 0.576], ["Ga", 0.8346, 0.1663, 0.5802], ["N", 0.1681, 0.6641, 0.5646], ["N", 0.3348, 0.9987, 0.5643], ["N", 0.1677, 0.1636, 0.565], ["N", 0.3332, 0.4983, 0.5652], ["N", 0.5037, 0.8353, 0.5659], ["N", 0.5018, 0.3339, 0.5666], ["N", 0.6638, 0.6624, 0.5646], ["N", 0.836, 0.0002, 0.566], ["N", 0.6703, 0.1689, 0.5662], ["N", 0.8336, 0.4976, 0.5648], ["N", 0.0014, 0.8315, 0.5641], ["N", 0.9995, 0.3338, 0.5657], ["Ga", 0.1666, 0.666, 0.5245], ["Ga", 0.3342, 0.0002, 0.5247], ["Ga", 0.1667, 0.1657, 0.525], ["Ga", 0.3335, 0.4996, 0.5249], ["Ga", 0.5009, 0.8346, 0.5253], ["Ga", 0.5006, 0.3337, 0.5255], ["Ga", 0.6656, 0.6659, 0.5247], ["Ga", 0.8339, 0.0005, 0.5255], ["Ga", 0.6674, 0.1671, 0.5258], ["Ga", 0.8331, 0.499, 0.5248], ["Ga", 0.0004, 0.8338, 0.5244], ["Ga", 0.9994, 0.3332, 0.5253], ["N", 0.0, 0.5, 0.5118], ["N", 0.1667, 0.8333, 0.5118], ["N", 0.0, 0.0, 0.5118], ["N", 0.1667, 0.3333, 0.5118], ["N", 0.3333, 0.6667, 0.5118], ["N", 0.3333, 0.1667, 0.5118], ["N", 0.5, 0.5, 0.5118], ["N", 0.6667, 0.8333, 0.5118], ["N", 0.5, 0.0, 0.5118], ["N", 0.6667, 0.3333, 0.5118], ["N", 0.8333, 0.6667, 0.5118], ["N", 0.8333, 0.1667, 0.5118], ["Ga", 0.0, 0.5, 0.4714], ["Ga", 0.1667, 0.8333, 0.4714], ["Ga", 0.0, 0.0, 0.4714], ["Ga", 0.1667, 0.3333, 0.4714], ["Ga", 0.3333, 0.6667, 0.4714], ["Ga", 0.3333, 0.1667, 0.4714], ["Ga", 0.5, 0.5, 0.4714], ["Ga", 0.6667, 0.8333, 0.4714], ["Ga", 0.5, 0.0, 0.4714], ["Ga", 0.6667, 0.3333, 0.4714], ["Ga", 0.8333, 0.6667, 0.4714], ["Ga", 0.8333, 0.1667, 0.4714], ["N", 0.1667, 0.6667, 0.4582], ["N", 0.3333, 1.0, 0.4582], ["N", 0.1667, 0.1667, 0.4582], ["N", 0.3333, 0.5, 0.4582], ["N", 0.5, 0.8333, 0.4582], ["N", 0.5, 0.3333, 0.4582], ["N", 0.6667, 0.6667, 0.4582], ["N", 0.8333, 1.0, 0.4582], ["N", 0.6667, 0.1667, 0.4582], ["N", 0.8333, 0.5, 0.4582], ["N", 0.0, 0.8333, 0.4582], ["N", 1.0, 0.3333, 0.4582], ["Ga", 0.1667, 0.6667, 0.4179], ["Ga", 0.3333, 1.0, 0.4179], ["Ga", 0.1667, 0.1667, 0.4179], ["Ga", 0.3333, 0.5, 0.4179], ["Ga", 0.5, 0.8333, 0.4179], ["Ga", 0.5, 0.3333, 0.4179], ["Ga", 0.6667, 0.6667, 0.4179], ["Ga", 0.8333, 1.0, 0.4179], ["Ga", 0.6667, 0.1667, 0.4179], ["Ga", 0.8333, 0.5, 0.4179], ["Ga", 0.0, 0.8333, 0.4179], ["Ga", 1.0, 0.3333, 0.4179], ["N", 0.0, 0.5, 0.4047], ["N", 0.1667, 0.8333, 0.4047], ["N", 0.0, 0.0, 0.4047], ["N", 0.1667, 0.3333, 0.4047], ["N", 0.3333, 0.6667, 0.4047], ["N", 0.3333, 0.1667, 0.4047], ["N", 0.5, 0.5, 0.4047], ["N", 0.6667, 0.8333, 0.4047], ["N", 0.5, 0.0, 0.4047], ["N", 0.6667, 0.3333, 0.4047], ["N", 0.8333, 0.6667, 0.4047], ["N", 0.8333, 0.1667, 0.4047], ["Ga", 0.0, 0.5, 0.3643], ["Ga", 0.1667, 0.8333, 0.3643], ["Ga", 0.0, 0.0, 0.3643], ["Ga", 0.1667, 0.3333, 0.3643], ["Ga", 0.3333, 0.6667, 0.3643], ["Ga", 0.3333, 0.1667, 0.3643], ["Ga", 0.5, 0.5, 0.3643], ["Ga", 0.6667, 0.8333, 0.3643], ["Ga", 0.5, 0.0, 0.3643], ["Ga", 0.6667, 0.3333, 0.3643], ["Ga", 0.8333, 0.6667, 0.3643], ["Ga", 0.8333, 0.1667, 0.3643], ["N", 0.1667, 0.6667, 0.3511], ["N", 0.3333, 1.0, 0.3511], ["N", 0.1667, 0.1667, 0.3511], ["N", 0.3333, 0.5, 0.3511], ["N", 0.5, 0.8333, 0.3511], ["N", 0.5, 0.3333, 0.3511], ["N", 0.6667, 0.6667, 0.3511], ["N", 0.8333, 1.0, 0.3511], ["N", 0.6667, 0.1667, 0.3511], ["N", 0.8333, 0.5, 0.3511], ["N", 0.0, 0.8333, 0.3511], ["N", 1.0, 0.3333, 0.3511], ["H", 0.3333, 1.0, 0.3301], ["H", 0.1667, 0.1667, 0.3301], ["H", 0.3333, 0.5, 0.3301], ["H", 0.5, 0.8333, 0.3301], ["H", 0.6667, 0.6667, 0.3301], ["H", 0.6667, 0.1667, 0.3301], ["H", 0.8333, 0.5, 0.3301], ["H", 0.0, 0.8333, 0.3301], ["H", 1.0, 0.3333, 0.3301], ["Ga", 0.9992, 0.5072, 0.9973], ["Ga", 0.172, 0.8388, 0.9963], ["Ga", 0.0009, 0.0042, 0.9993], ["Ga", 0.1652, 0.332, 1.0], ["Ga", 0.3311, 0.6651, 0.0009], ["Ga", 0.3344, 0.1692, 0.0023], ["Ga", 0.4958, 0.5, 0.0014], ["Ga", 0.6635, 0.8305, 0.0006], ["Ga", 0.4987, 0.9993, 0.0026], ["Ga", 0.6654, 0.3316, 0.001], ["Ga", 0.8323, 0.6685, 0.0015], ["Ga", 0.828, 0.167, 0.9979], ["N", 0.1654, 0.6695, 0.012], ["N", 0.3332, 0.0018, 0.0141], ["N", 0.1659, 0.1678, 0.0138], ["N", 0.3285, 0.4983, 0.0141], ["N", 0.4981, 0.8313, 0.0142], ["N", 0.5016, 0.3363, 0.0138], ["N", 0.6644, 0.6665, 0.0143], ["N", 0.8315, 0.0021, 0.0125], ["N", 0.6667, 0.1665, 0.0138], ["N", 0.8332, 0.5007, 0.0133], ["N", 0.0031, 0.837, 0.0117], ["N", 0.9968, 0.3356, 0.0105], ["Ga", 0.166, 0.6674, 0.0526], ["Ga", 0.3324, 0.9993, 0.0538], ["Ga", 0.1662, 0.1668, 0.0537], ["Ga", 0.3325, 0.4998, 0.0539], ["Ga", 0.4998, 0.8327, 0.054], ["Ga", 0.5006, 0.334, 0.0538], ["Ga", 0.6664, 0.6668, 0.0539], ["Ga", 0.8332, 0.0006, 0.0529], ["Ga", 0.6673, 0.1667, 0.0537], ["Ga", 0.8339, 0.5001, 0.0533], ["Ga", 0.0016, 0.8345, 0.0526], ["Ga", 0.9992, 0.334, 0.0522], ["N", 0.0, 0.5, 0.0667], ["N", 0.1667, 0.8333, 0.0667], ["N", 0.0, 0.0, 0.0667], ["N", 0.1667, 0.3333, 0.0667], ["N", 0.3333, 0.6667, 0.0667], ["N", 0.3333, 0.1667, 0.0667], ["N", 0.5, 0.5, 0.0667], ["N", 0.6667, 0.8333, 0.0667], ["N", 0.5, 0.0, 0.0667], ["N", 0.6667, 0.3333, 0.0667], ["N", 0.8333, 0.6667, 0.0667], ["N", 0.8333, 0.1667, 0.0667], ["Ga", 0.0, 0.5, 0.1071], ["Ga", 0.1667, 0.8333, 0.1071], ["Ga", 0.0, 0.0, 0.1071], ["Ga", 0.1667, 0.3333, 0.1071], ["Ga", 0.3333, 0.6667, 0.1071], ["Ga", 0.3333, 0.1667, 0.1071], ["Ga", 0.5, 0.5, 0.1071], ["Ga", 0.6667, 0.8333, 0.1071], ["Ga", 0.5, 0.0, 0.1071], ["Ga", 0.6667, 0.3333, 0.1071], ["Ga", 0.8333, 0.6667, 0.1071], ["Ga", 0.8333, 0.1667, 0.1071], ["N", 0.1667, 0.6667, 0.1203], ["N", 0.3333, 1.0, 0.1203], ["N", 0.1667, 0.1667, 0.1203], ["N", 0.3333, 0.5, 0.1203], ["N", 0.5, 0.8333, 0.1203], ["N", 0.5, 0.3333, 0.1203], ["N", 0.6667, 0.6667, 0.1203], ["N", 0.8333, 1.0, 0.1203], ["N", 0.6667, 0.1667, 0.1203], ["N", 0.8333, 0.5, 0.1203], ["N", 0.0, 0.8333, 0.1203], ["N", 1.0, 0.3333, 0.1203], ["Ga", 0.1667, 0.6667, 0.1606], ["Ga", 0.3333, 1.0, 0.1606], ["Ga", 0.1667, 0.1667, 0.1606], ["Ga", 0.3333, 0.5, 0.1606], ["Ga", 0.5, 0.8333, 0.1606], ["Ga", 0.5, 0.3333, 0.1606], ["Ga", 0.6667, 0.6667, 0.1606], ["Ga", 0.8333, 1.0, 0.1606], ["Ga", 0.6667, 0.1667, 0.1606], ["Ga", 0.8333, 0.5, 0.1606], ["Ga", 0.0, 0.8333, 0.1606], ["Ga", 1.0, 0.3333, 0.1606], ["N", 0.0, 0.5, 0.1738], ["N", 0.1667, 0.8333, 0.1738], ["N", 0.0, 0.0, 0.1738], ["N", 0.1667, 0.3333, 0.1738], ["N", 0.3333, 0.6667, 0.1738], ["N", 0.3333, 0.1667, 0.1738], ["N", 0.5, 0.5, 0.1738], ["N", 0.6667, 0.8333, 0.1738], ["N", 0.5, 0.0, 0.1738], ["N", 0.6667, 0.3333, 0.1738], ["N", 0.8333, 0.6667, 0.1738], ["N", 0.8333, 0.1667, 0.1738], ["Ga", 0.0, 0.5, 0.2142], ["Ga", 0.1667, 0.8333, 0.2142], ["Ga", 0.0, 0.0, 0.2142], ["Ga", 0.1667, 0.3333, 0.2142], ["Ga", 0.3333, 0.6667, 0.2142], ["Ga", 0.3333, 0.1667, 0.2142], ["Ga", 0.5, 0.5, 0.2142], ["Ga", 0.6667, 0.8333, 0.2142], ["Ga", 0.5, 0.0, 0.2142], ["Ga", 0.6667, 0.3333, 0.2142], ["Ga", 0.8333, 0.6667, 0.2142], ["Ga", 0.8333, 0.1667, 0.2142], ["N", 0.1667, 0.6667, 0.2274], ["N", 0.3333, 1.0, 0.2274], ["N", 0.1667, 0.1667, 0.2274], ["N", 0.3333, 0.5, 0.2274], ["N", 0.5, 0.8333, 0.2274], ["N", 0.5, 0.3333, 0.2274], ["N", 0.6667, 0.6667, 0.2274], ["N", 0.8333, 1.0, 0.2274], ["N", 0.6667, 0.1667, 0.2274], ["N", 0.8333, 0.5, 0.2274], ["N", 0.0, 0.8333, 0.2274], ["N", 1.0, 0.3333, 0.2274], ["H", 0.3333, 1.0, 0.2484], ["H", 0.1667, 0.1667, 0.2484], ["H", 0.3333, 0.5, 0.2484], ["H", 0.5, 0.8333, 0.2484], ["H", 0.6667, 0.6667, 0.2484], ["H", 0.6667, 0.1667, 0.2484], ["H", 0.8333, 0.5, 0.2484], ["H", 0.0, 0.8333, 0.2484], ["H", 1.0, 0.3333, 0.2484], ["Ga", 0.6159, 0.6824, 0.8059], ["Ga", 0.834, 0.8195, 0.8511], ["O", 0.6766, 0.5244, 0.9221], ["O", 0.149, 0.8146, 0.7687], ["Ga", 0.5154, 0.3607, 0.7897], ["Ga", 0.1692, 0.116, 0.8003], ["O", 0.3871, 0.6129, 0.7206], ["O", 0.3819, 0.7928, 0.8097], ["O", 0.825, 0.6385, 0.6632], ["Ga", 0.338, 0.8484, 0.8412], ["O", 0.8177, 0.9199, 0.9132], ["Ga", 0.707, 0.4839, 0.8468], ["O", 0.4452, 0.5675, 0.8228], ["O", 0.35, 0.2744, 0.8115], ["O", 0.5249, 0.7379, 0.667], ["O", 0.6718, 0.7991, 0.6158], ["Ga", 0.6471, 0.6491, 0.9464], ["Ga", 0.4096, 0.399, 0.8421], ["Ga", 0.5143, 0.452, 0.9017], ["O", 0.5647, 0.1581, 0.7197], ["O", 0.1075, 0.5292, 0.7605], ["O", 0.6577, 0.163, 0.662], ["O", 0.8085, 0.4056, 0.8335], ["Ga", 0.5172, 0.884, 0.7844], ["Ga", 0.5146, 0.0208, 0.8933], ["O", 0.469, 0.5035, 0.6186], ["Ga", 0.2895, 0.5647, 0.8359], ["Ga", 0.0355, 0.744, 0.8693], ["O", 0.202, 0.2021, 0.6579], ["O", 0.9837, 0.5386, 0.9597], ["O", 0.3726, 0.8449, 0.7008], ["O", 0.8311, 0.6607, 0.6135], ["O", 0.8388, 0.3914, 0.9187], ["Ga", 0.3541, 0.6729, 0.6849], ["Ga", 0.8388, 0.8052, 0.6356], ["Ga", 0.8722, 0.179, 0.8807], ["Ga", 0.7008, 0.211, 0.9351], ["O", 0.1016, 0.684, 0.8983], ["N", 0.6412, 0.3055, 0.7783], ["Ga", 0.9448, 0.346, 0.8356], ["O", 0.3386, 0.1711, 0.9643], ["Ga", 0.4995, 0.683, 0.6313], ["Ga", 0.5251, 0.9703, 0.7219], ["Ga", 0.5209, 0.1709, 0.6347], ["Ga", 0.6227, 0.2626, 0.6877], ["O", 0.898, 0.307, 0.7953], ["O", 0.8393, 0.9086, 0.6647], ["O", 0.1923, 0.9532, 0.6661], ["O", 0.7873, 0.8451, 0.815], ["Ga", 0.8113, 0.6191, 0.7012], ["O", 0.0007, 0.0447, 0.962], ["O", 0.0033, 0.535, 0.6165], ["Ga", 0.8241, 0.9909, 0.9486], ["Ga", 0.6193, 0.8047, 0.8978], ["O", 0.459, 0.221, 0.6688], ["O", 0.6428, 0.525, 0.81], ["O", 0.7116, 0.1153, 0.9005], ["Ga", 0.8112, 0.4134, 0.7946], ["Ga", 0.578, 0.7268, 0.7356], ["O", 0.9955, 0.3686, 0.8732], ["O", 0.1387, 0.7618, 0.8375], ["N", 0.1991, 0.513, 0.9159], ["Ga", 0.4933, 0.8337, 0.9493], ["O", 0.2639, 0.4065, 0.8587], ["N", 0.6591, 0.8255, 0.9606], ["O", 0.5054, 0.0212, 0.6167], ["O", 0.2299, 0.2362, 0.7091], ["N", 0.5422, 0.4088, 0.8662], ["Ga", 0.2757, 0.124, 0.6857], ["Ga", 0.2862, 0.6922, 0.8988], ["O", 0.2077, 0.8649, 0.9596], ["O", 0.4735, 0.3734, 0.7511], ["O", 0.5534, 0.7263, 0.7733], ["O", 0.3215, 0.6957, 0.8618], ["Ga", 0.2853, 0.265, 0.745], ["O", 0.523, 0.6274, 0.9141], ["O", 0.0306, 0.1638, 0.7969], ["Ga", 0.3272, 0.4999, 0.943], ["N", 0.0, 0.6558, 0.7135], ["O", 0.1905, 0.3347, 0.962], ["O", 0.2487, 0.9907, 0.7157], ["O", 0.9999, 0.8975, 0.8724], ["O", 0.1572, 0.3075, 0.615], ["Ga", 0.1509, 0.3163, 0.6848], ["O", 0.4275, 0.0034, 0.8612], ["Ga", 0.218, 0.5038, 0.7367], ["O", 0.978, 0.2165, 0.6663], ["O", 0.6797, 0.3232, 0.9632], ["Ga", 0.0297, 0.5114, 0.9233], ["Ga", 0.3117, 0.3706, 0.6379], ["Ga", 0.8384, 0.0459, 0.8092], ["Ga", 0.8392, 0.2427, 0.6507], ["Ga", 0.1973, 0.8271, 0.6924], ["O", 0.8641, 0.1691, 0.6181], ["O", 0.8027, 0.6511, 0.9641], ["O", 0.3408, 0.1506, 0.6166], ["O", 0.6781, 0.3485, 0.619], ["O", 0.2502, 0.1112, 0.7662], ["O", 0.4846, 0.5114, 0.9637], ["N", 0.1828, 0.6665, 0.6697], ["O", 0.0937, 0.4207, 0.7071], ["Ga", 0.1774, 0.6748, 0.6315], ["Ga", 0.8349, 0.5202, 0.6359], ["O", 0.9279, 0.6071, 0.7857], ["O", 0.855, 0.6603, 0.8534], ["O", 0.8612, 0.1432, 0.8428], ["O", 0.7007, 0.4227, 0.7098], ["O", 0.4378, 0.9451, 0.7568], ["Ga", 0.0122, 0.0003, 0.903], ["Ga", 0.612, 0.3175, 0.7418], ["O", 0.335, 0.6715, 0.6159], ["O", 0.348, 0.6645, 0.9626], ["N", 0.47, 0.8428, 0.9099], ["O", 0.3251, 0.3557, 0.9159], ["Ga", 0.0632, 0.7794, 0.8037], ["Ga", 0.1784, 0.9859, 0.6298], ["Ga", 0.0158, 0.1403, 0.6349], ["O", 0.2081, 0.3646, 0.7598], ["O", 0.176, 0.053, 0.9197], ["Ga", 0.3526, 0.0274, 0.9468], ["O", 0.2945, 0.4737, 0.6666], ["O", 0.6738, 0.8049, 0.8635], ["O", 0.1778, 0.8288, 0.6145], ["O", 0.5012, 0.128, 0.9213], ["Ga", 0.0323, 0.6415, 0.7522], ["O", 0.8774, 0.4183, 0.6646], ["O", 0.7996, 0.1436, 0.9583], ["Ga", 0.7943, 0.4948, 0.9457], ["Ga", 0.2842, 0.9722, 0.7521], ["Ga", 0.0764, 0.357, 0.7854], ["O", 0.1257, 0.4617, 0.8182], ["Ga", 0.1667, 0.3641, 0.8911], ["O", 0.0753, 0.9428, 0.8138], ["Ga", 0.6988, 0.8446, 0.6885], ["Ga", 0.2098, 0.1954, 0.9434], ["N", 0.0067, 0.9776, 0.6186], ["O", 0.0244, 0.1757, 0.8977], ["Ga", 0.0242, 0.5265, 0.6892], ["N", 0.6495, 0.9059, 0.7198], ["O", 0.4944, 0.9886, 0.9646], ["O", 0.703, 0.6961, 0.7125], ["O", 0.691, 0.0197, 0.7899]]}, "definitions": "The barrier for holes is the channel's valence edge less the insulator's, and that for electrons is the insulator's conduction edge less the channel's. By our own rule, the glass's valence edge passes over one filled level for every 20 anions, which in oxides usually puts it 0.2 to 0.7 eV under the highest, and with nitrogen can put it further. Its conduction edge passes over up to as many empty levels that are spread over fewer than ten atoms.", "run_times": ["r²SCAN and HSE06 on the channel's crystal (4 atoms): 11 s on 16 vCPUs (Intel Xeon).", "melt, quench and vibrations of the glass with PET-MAD, 6 runs (124 atoms): 2,705 to 3,780 s each on 4 vCPUs (AMD EPYC).", "r²SCAN relaxation of the glass in the DFT code, 6 runs (124 atoms): 162 to 2,187 s each on 16 vCPUs (AMD EPYC, Intel Xeon).", "levels of the glass in the DFT code, once with HSE06 and twice with dielectric-dependent PBE0, 6 runs (124 atoms): 413 to 1,172 s each on 16 vCPUs (AMD EPYC, Intel Xeon).", "melt and quench of the insulator on the channel with PET-MAD, 10 runs (310 atoms): 1,647 to 2,673 s each on 16 vCPUs (AMD EPYC).", "r²SCAN relaxation of the stack in the DFT code, 10 runs (400 atoms): 350 to 1,245 s each on 16 vCPUs (AMD EPYC, Intel Xeon)."]}